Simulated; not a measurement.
{"formula": "NaAg3Br4", "space_group": "I-42m", "property": "spin–orbit splittings at the band edges", "method": {"name": "r²SCAN with spin–orbit coupling", "program": "dft", "known_error": "In our tests on 11 semiconductors with no atom heavier than tellurium, r²SCAN's split-off energies were typically 5% under the measured ones (in Carrier and Wei, arXiv:cond-mat/0403409), while its gaps are usually too narrow, and its spin splittings have had only one test against measurement (Sakano et al., arXiv:1205.3005)."}, "notes": ["The bands, and so the gap, were made self-consistent with spin–orbit coupling, with no atom moved.", "Coordinates of k are in the reciprocal axes of the conventional cell.", "The remaining notes are on the crystal's structure and ground state.", "r²SCAN+rVV10 puts Cu's and Ag's filled d levels too high, so such a compound's gap is typically 1 to 2 eV too narrow, and can close."], "values": {"r²SCAN_gap_without_the_coupling_eV": 2.09, "r²SCAN_gap_with_the_coupling_eV": 2.04, "valence_top_at": "near k = (0.01, 0.01, 0)", "conduction_bottom_at": "Γ", "valence_split_off_energy_eV": 0.12, "valence_spin_splitting_meV": 5, "valence_spin_splitting_coefficient_α_eV_Å": 0.12, "conduction_spin_splitting_meV": 0, "conduction_spin_splitting_coefficient_α_eV_Å": "under 0.05"}, "structure": {"cell": {"a": 6.29, "c": 12.408}, "sites": [["Na", "2a", 0, 0, 0], ["Ag", "2b", 0, 0, 0.5], ["Ag", "4d", 0, 0.5, 0.25], ["Br", "8i", 0.2427, 0.2427, 0.3714]], "relaxed_in": "r²SCAN+rVV10", "starting_structure": "a calculated one from the Alexandria database"}, "ground_state": {"method": "r²SCAN+rVV10", "program": "dft", "energy_above_hull_meV_per_atom": 94, "magnetic_order": "none"}, "notes_on_the_results": {"notes": ["Without the coupling, the valence edge at Γ has three levels within 27 meV. With it, the second pair of levels there lies 19 meV lower than the first, and the third 136 meV lower. That fits one threefold level which the crystal field has split, with a split-off energy of 124 meV, though the levels' orbitals weren't examined.", "Without the coupling, the conduction edge isn't a threefold level that lies clear of the other bands, so it gets no split-off energy.", "Spins at the valence edge: the band's two branches lie 4.9 meV apart. The edge lies 0.020 Å⁻¹ from Γ, where time reversal makes them meet, and 1.1 meV higher than the band there. Near Γ they part by 2αk, with a linear coefficient α of 0.12 eV Å across [0 0 1] and next to nothing along it. The spins turn the opposite way to k as k goes round the point, in Dresselhaus's pattern. Their component along any one axis makes up at most 50% of their squared length, with each direction of k weighted by its splitting squared. Rashba's pattern makes up 0% of the spins' squared length, with the same weights.", "Spins at the conduction edge: the band's two branches lie within 1 meV of each other. Near Γ they have no splitting that is linear in k, or one with a coefficient under 0.05 eV Å."]}, "run_times": {"this_property": ["r²SCAN single point, 2 runs (8 atoms): 6 s (36 k-points) and 17 s (147 k-points) on 4 vCPUs (Intel Xeon).", "r²SCAN single point with band energies, 2 runs (8 atoms, 36 k-points): 7 s (bands at 3 k-points) and 18 s (bands at 39 k-points) on 4 vCPUs (Intel Xeon).", "r²SCAN+SOC single point with band energies (8 atoms, 36 k-points, with a search for the band edges over many further k-points): 33 s on 16 vCPUs (Intel Xeon).", "Together these used 12 vCPU-minutes."]}}